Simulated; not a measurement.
{"material": "amorphous SiO₂/largely crystalline HfO₂ with an oxide layer of 75% Nb and 25% Y", "family": "dipole layers between amorphous silica and largely crystalline hafnia", "design": {"dopant": "Y", "codopant": "Nb", "share": 75}, "added_cations_1e14_per_cm2": {"Nb": 5.44, "Y": 1.81}, "method": "Learned potentials made this structure. NEP89 quenched the two films, and PET-MAD relaxed them, and then, with every mass set to 25 u, melted the middle of the stack at 5000 K, held it at 3200 K for 4.5 ps, cooled it to 1400 K in 9 ps and then to 100 K, and relaxed it. r²SCAN at 500 eV (PAW, Γ point, dipole correction) then relaxed it for up to 12 steps, towards 0.12 eV/Å. Atoms tagged 0 stayed where the potentials put them, and those tagged 2 moved as one body. The undoped stacks' and crystalline oxides' values were calculated beforehand in the DFT code, with the same PAW files. A threshold shift is the vacuum step of a blank, which is the same stack with a layer of HfO₂, less this stack's.", "check_against_measurements": "This method missed its check: for six elements, differences between mean shifts were 0.32 V off, where 0.25 was allowed and predicting no change gives 0.44. That supports a large change's direction, and not its size. The other quantities are unchecked. No measured shift was compared for Nb. Measured with Y alone, in other stacks: −0.14 V for 0.1 nm of its oxide, and −0.22 V for 0.7 nm (Zheng et al., IEEE Transactions on Electron Devices, 2022).", "limits": "There is no silicon channel, gate metal or fixed charge, and the layer was put at the interface by hand. The potentials have no explicit long-range electrostatics. PET-MAD's energies favour large dipoles more than r²SCAN's do, so it probably exaggerates differences between layers. The slab's free faces can set its gap. The melt's height is fixed by an assumed volume for each oxide, which the added thickness mostly repeats.", "note": "This is one small glass. Its step scatters from glass to glass by 0.6 to 1.2 V, depending on the layer, so only the mean of many is a prediction. A state's shares are as the DFT code divides it among the atoms, and another division would give other shares.", "zero_of_the_shifts": "The blank only adds HfO₂ to HfO₂, which should shift nothing, yet its vacuum step lies 0.26 ± 0.05 V from that of the stack with no layer, for an unknown cause. So the zero of these shifts is unsure by about that much, and those from the blank were mostly more negative than the measured ones. This layer's mean shift is negative from the blank and positive from the stack with no layer, so the calculation doesn't show which way it moves a threshold.", "threshold_shift_of_all_cells_V": {"mean": -0.268, "standard_error": 0.062, "cells": 126, "mean_from_the_stack_with_no_layer": 0.007}, "r2SCAN": {"vacuum_step_hafnia_less_silica_eV": -1.607, "slab_gap_eV": 3.539, "highest_filled_state_shares": {"O": 0.94, "Si": 0.03, "Hf": 0.01, "Nb": 0.01, "Y": 0.01}, "lowest_empty_state_shares": {"O": 0.33, "Si": 0.0, "Hf": 0.1, "Nb": 0.57, "Y": 0.0}, "threshold_shift_V": -0.019, "largest_force_left_eV_per_angstrom": 0.085, "dopants": {"Nb": {"effective_coordination_number": 4.55, "oxygen_bond_angstrom": 1.91, "share_of_its_oxygens_on_Si": 0.11, "share_of_its_oxygens_on_Hf": 0.74}, "Y": {"effective_coordination_number": 5.01, "oxygen_bond_angstrom": 2.255, "share_of_its_oxygens_on_Si": 0.17, "share_of_its_oxygens_on_Hf": 0.67}}, "Si_O_Si_bridges": 43, "oxygens_on_one_Si": 10, "O_O_bonds": 0}, "structure_from_the_learned_potentials": {"cell_angstrom": [10.5, 10.5, 30.0], "elements": "O Si O O O O O O O O O O O Si Si Si O O Si Si O O O O Si Si O Si Si O Si O Si O O O O Si O Si Si O O O Si O O O O O Si O O O O O O O Si O Si O Si O O Si Si Si Si O O O O Hf O O O Hf O O O Hf O O Hf O O Hf Hf O O Hf O O O O Hf O O O O Hf Hf O Hf O Hf Hf O Hf O O O Hf O O Hf O O Hf O O O Hf Hf O Hf O O O O Hf Hf O O Hf O O O O O Hf O O O O O Nb O O O Nb O Nb O Nb Y Nb O O O Y O Nb O O O O O O", "tags": "10011000111011110011001000001110011011000111110101101001111000011100110012112122211122112221111112212122222121121222112122112111221221122111222111111111111111111111111111", "positions_angstrom": [[6.608, 7.467, 12.63], [8.002, 7.991, 6.209], [7.133, 3.147, 7.58], [7.935, 6.588, 9.687], [0.536, 6.292, 10.451], [8.863, 3.274, 5.672], [6.727, 7.056, 5.822], [1.797, 2.548, 8.659], [9.128, 7.613, 12.075], [4.435, 6.067, 12.92], [1.792, 8.326, 9.569], [3.029, 1.208, 6.745], [0.942, 9.428, 11.791], [6.709, 0.664, 11.145], [0.036, 3.649, 12.026], [1.19, 8.641, 13.189], [7.755, 9.486, 5.547], [6.931, 1.698, 5.323], [4.403, 6.732, 11.388], [8.687, 3.726, 14.182], [6.109, 5.636, 7.955], [7.339, 0.576, 7.683], [0.046, 2.768, 10.668], [2.779, 5.827, 8.561], [5.842, 5.8, 6.368], [6.678, 1.872, 8.45], [9.803, 2.257, 8.128], [6.895, 0.259, 6.125], [4.886, 9.171, 9.679], [0.94, 7.044, 12.943], [10.297, 6.513, 11.883], [10.271, 7.116, 8.34], [10.006, 3.238, 6.809], [9.728, 2.909, 13.212], [2.264, 5.286, 14.997], [5.298, 10.439, 6.127], [5.508, 5.921, 10.517], [0.64, 9.363, 10.179], [10.113, 4.796, 7.255], [2.876, 5.554, 6.961], [8.895, 7.682, 8.998], [7.224, 1.721, 9.963], [5.951, 5.945, 18.631], [5.414, 10.485, 10.42], [7.817, 8.52, 12.477], [9.079, 10.214, 16.221], [8.03, 8.326, 7.794], [4.271, 8.304, 10.955], [1.516, 6.285, 6.376], [2.922, 6.21, 11.011], [9.262, 9.052, 15.07], [4.183, 9.732, 8.292], [7.609, 9.807, 11.501], [0.881, 2.665, 6.16], [4.234, 6.1, 6.237], [9.621, 8.849, 9.878], [0.213, 9.158, 14.37], [3.645, 2.929, 13.612], [1.973, 6.686, 9.778], [3.01, 3.944, 6.767], [10.464, 6.344, 6.916], [6.355, 4.455, 5.553], [4.367, 0.51, 7.33], [9.685, 5.044, 12.053], [0.679, 0.382, 9.607], [6.346, 6.526, 9.281], [2.219, 2.569, 7.079], [7.271, 3.165, 5.967], [0.419, 1.965, 9.306], [5.868, 8.05, 9.052], [9.401, 7.14, 5.91], [5.075, 1.674, 8.233], [8.897, 6.835, 18.614], [9.114, 10.096, 24.249], [6.81, 6.092, 16.192], [9.65, 4.351, 20.098], [5.614, 8.632, 22.856], [2.532, 5.636, 20.681], [2.114, 0.855, 22.669], [2.115, 3.38, 22.857], [7.365, 0.889, 24.625], [9.056, 8.914, 17.831], [3.51, 0.365, 16.268], [3.876, 7.196, 21.104], [7.363, 7.513, 23.145], [3.863, 6.14, 24.617], [6.98, 8.719, 17.688], [6.212, 6.096, 14.142], [2.115, 10.097, 24.25], [3.866, 8.948, 24.677], [9.112, 0.849, 22.666], [5.704, 3.256, 20.512], [7.424, 2.22, 20.933], [3.528, 8.337, 16.815], [2.681, 8.855, 13.809], [6.996, 4.922, 20.661], [5.476, 4.35, 16.982], [3.865, 0.89, 24.62], [2.115, 8.63, 22.858], [7.286, 10.056, 20.726], [5.615, 6.106, 22.664], [5.323, 7.433, 17.256], [3.864, 2.265, 23.15], [9.114, 3.375, 22.861], [5.614, 4.849, 24.246], [7.361, 3.699, 24.675], [3.863, 7.516, 23.147], [7.949, 1.943, 16.948], [7.363, 8.947, 24.672], [8.742, 5.644, 16.831], [3.949, 2.204, 21.058], [0.366, 3.696, 24.675], [0.291, 1.804, 20.853], [5.615, 10.098, 24.249], [9.116, 8.626, 22.857], [0.362, 6.138, 24.625], [8.888, 0.904, 20.316], [5.2, 8.219, 19.311], [9.118, 6.099, 22.665], [2.241, 1.284, 20.48], [2.109, 6.104, 22.667], [3.865, 3.699, 24.675], [4.382, 4.867, 20.61], [1.094, 8.45, 19.592], [0.364, 7.51, 23.151], [3.733, 3.212, 16.584], [8.826, 6.108, 20.529], [7.722, 3.922, 17.38], [0.365, 8.946, 24.677], [7.364, 6.14, 24.617], [0.26, 7.125, 20.957], [2.114, 4.848, 24.249], [7.363, 2.262, 23.151], [2.163, 6.716, 19.088], [2.267, 1.798, 18.51], [0.365, 2.261, 23.15], [5.614, 3.382, 22.855], [9.602, 2.082, 18.473], [5.142, 10.498, 14.303], [9.842, 9.62, 19.622], [5.617, 0.856, 22.668], [9.114, 4.847, 24.249], [0.362, 0.887, 24.621], [0.221, 4.841, 17.603], [5.215, 3.122, 18.64], [7.471, 4.622, 13.568], [1.55, 4.086, 12.421], [3.916, 1.682, 17.524], [7.281, 7.38, 20.997], [4.928, 0.543, 18.916], [6.005, 1.89, 16.555], [0.277, 3.538, 18.935], [6.471, 1.577, 12.404], [3.024, 4.601, 13.517], [8.113, 9.121, 13.967], [5.622, 6.474, 20.432], [2.064, 6.577, 16.871], [4.024, 9.35, 15.073], [5.327, 7.881, 15.161], [0.581, 8.33, 17.686], [9.428, 4.744, 15.217], [5.681, 2.194, 14.223], [5.242, 4.471, 14.909], [6.261, 9.824, 19.242], [4.093, 5.81, 17.073], [2.287, 9.891, 20.109], [7.802, 0.444, 18.46], [8.028, 2.454, 15.001], [1.826, 3.894, 19.977], [9.135, 7.675, 16.006]]}, "structure_after_r2SCAN": {"cell_angstrom": [10.5, 10.5, 30.0], "elements": "O Si O O O O O O O O O O O Si Si Si O O Si Si O O O O Si Si O Si Si O Si O Si O O O O Si O Si Si O O O Si O O O O O Si O O O O O O O Si O Si O Si O O Si Si Si Si O O O O Hf O O O Hf O O O Hf O O Hf O O Hf Hf O O Hf O O O O Hf O O O O Hf Hf O Hf O Hf Hf O Hf O O O Hf O O Hf O O Hf O O O Hf Hf O Hf O O O O Hf Hf O O Hf O O O O O Hf O O O O O Nb O O O Nb O Nb O Nb Y Nb O O O Y O Nb O O O O O O", "tags": "10011000111011110011001000001110011011000111110101101001111000011100110012112122211122112221111112212122222121121222112122112111221221122111222111111111111111111111111111", "positions_angstrom": [[6.574, 7.366, 12.645], [8.002, 7.991, 6.209], [7.133, 3.147, 7.58], [7.927, 6.592, 9.688], [0.5, 6.265, 10.444], [8.863, 3.274, 5.672], [6.727, 7.056, 5.822], [1.797, 2.548, 8.659], [9.076, 7.545, 12.058], [4.388, 5.935, 12.885], [1.77, 8.32, 9.583], [3.029, 1.208, 6.745], [0.878, 9.4, 11.813], [6.682, 0.598, 11.129], [0.062, 3.594, 12.054], [1.096, 8.586, 13.198], [7.755, 9.486, 5.547], [6.931, 1.698, 5.323], [4.358, 6.667, 11.377], [8.636, 3.588, 14.167], [6.109, 5.636, 7.955], [7.339, 0.576, 7.683], [0.057, 2.747, 10.672], [2.779, 5.827, 8.561], [5.842, 5.8, 6.368], [6.678, 1.872, 8.45], [9.803, 2.257, 8.128], [6.895, 0.259, 6.125], [4.854, 9.143, 9.683], [0.869, 6.99, 12.956], [10.257, 6.454, 11.876], [10.271, 7.116, 8.34], [10.006, 3.238, 6.809], [9.722, 2.822, 13.209], [2.208, 5.069, 15.039], [5.298, 10.439, 6.127], [5.481, 5.886, 10.499], [0.62, 9.359, 10.192], [10.113, 4.796, 7.255], [2.876, 5.554, 6.961], [8.895, 7.682, 8.998], [7.199, 1.676, 9.97], [5.83, 5.734, 18.614], [5.356, 10.465, 10.434], [7.761, 8.443, 12.454], [8.941, 10.106, 16.231], [8.03, 8.326, 7.794], [4.269, 8.254, 10.963], [1.516, 6.285, 6.376], [2.874, 6.196, 10.994], [9.152, 8.956, 15.063], [4.183, 9.732, 8.292], [7.541, 9.706, 11.454], [0.881, 2.665, 6.16], [4.234, 6.1, 6.237], [9.604, 8.846, 9.886], [0.118, 9.079, 14.392], [3.557, 2.663, 13.642], [1.937, 6.675, 9.769], [3.01, 3.944, 6.767], [10.464, 6.344, 6.916], [6.355, 4.455, 5.553], [4.367, 0.51, 7.33], [9.688, 4.975, 12.073], [0.681, 0.375, 9.615], [6.337, 6.516, 9.287], [2.219, 2.569, 7.079], [7.271, 3.165, 5.967], [0.422, 1.957, 9.305], [5.852, 8.038, 9.052], [9.401, 7.14, 5.91], [5.075, 1.674, 8.233], [8.741, 6.658, 18.598], [8.909, 9.88, 24.227], [6.675, 5.893, 16.17], [9.409, 4.145, 20.081], [5.409, 8.416, 22.834], [2.334, 5.437, 20.656], [1.909, 0.639, 22.647], [1.91, 3.165, 22.836], [7.16, 0.674, 24.603], [8.896, 8.748, 17.826], [3.506, 0.135, 16.295], [3.672, 6.988, 21.075], [7.158, 7.298, 23.124], [3.657, 5.924, 24.595], [6.827, 8.526, 17.693], [6.141, 5.96, 14.094], [1.91, 9.882, 24.228], [3.66, 8.732, 24.655], [8.907, 0.634, 22.644], [5.52, 3.044, 20.494], [7.232, 1.999, 20.91], [3.41, 8.119, 16.776], [2.595, 8.764, 13.801], [6.792, 4.708, 20.664], [5.374, 4.166, 16.951], [3.659, 0.674, 24.599], [1.909, 8.415, 22.836], [7.137, 9.82, 20.747], [5.41, 5.891, 22.642], [5.197, 7.229, 17.239], [3.659, 2.049, 23.128], [8.909, 3.16, 22.839], [5.409, 4.633, 24.224], [7.156, 3.484, 24.654], [3.658, 7.3, 23.125], [7.873, 1.706, 16.898], [7.158, 8.732, 24.65], [8.604, 5.455, 16.825], [3.752, 2.005, 21.037], [0.16, 3.481, 24.654], [0.099, 1.613, 20.835], [5.41, 9.883, 24.227], [8.911, 8.411, 22.836], [0.156, 5.922, 24.604], [8.709, 0.689, 20.317], [5.033, 8.0, 19.299], [8.912, 5.884, 22.643], [2.052, 1.087, 20.455], [1.903, 5.888, 22.645], [3.66, 3.483, 24.653], [4.18, 4.657, 20.538], [0.927, 8.251, 19.57], [0.159, 7.294, 23.129], [3.69, 2.979, 16.519], [8.639, 5.916, 20.507], [7.606, 3.732, 17.325], [0.16, 8.731, 24.655], [7.158, 5.925, 24.595], [0.078, 6.913, 20.935], [1.909, 4.632, 24.227], [7.158, 2.047, 23.129], [1.973, 6.502, 19.057], [2.18, 1.594, 18.488], [0.16, 2.046, 23.128], [5.409, 3.166, 22.833], [9.456, 1.861, 18.449], [5.07, 10.309, 14.247], [9.682, 9.41, 19.629], [5.412, 0.64, 22.646], [8.909, 4.631, 24.227], [0.157, 0.672, 24.599], [0.04, 4.638, 17.616], [5.103, 2.938, 18.596], [7.397, 4.469, 13.565], [1.576, 4.009, 12.459], [3.83, 1.488, 17.528], [7.084, 7.17, 20.979], [4.831, 0.384, 18.955], [5.949, 1.662, 16.524], [0.073, 3.343, 18.943], [6.474, 1.474, 12.42], [3.069, 4.389, 13.615], [8.039, 9.087, 13.929], [5.43, 6.262, 20.405], [1.952, 6.405, 16.838], [3.963, 9.174, 15.044], [5.245, 7.698, 15.146], [0.423, 8.16, 17.671], [9.341, 4.633, 15.205], [5.592, 1.99, 14.218], [5.064, 4.356, 14.822], [6.112, 9.608, 19.265], [3.973, 5.598, 17.077], [2.112, 9.697, 20.084], [7.652, 0.224, 18.476], [7.995, 2.304, 14.982], [1.626, 3.681, 19.971], [8.973, 7.572, 15.97]]}, "run_times": ["melt and quench of 2 cells with the learned potential PET-MAD, 64 runs (170 atoms): 3,307 to 7,091 s each on 4 vCPUs (AMD EPYC, Intel Xeon).", "r²SCAN relaxation, 127 runs (170 atoms): 112 to 1,051 s each on 16 vCPUs (AMD EPYC, Intel Xeon).", "HSE06 single point, 4 runs (170 atoms): 429 to 949 s each on 16 vCPUs (AMD EPYC, Intel Xeon)."]}